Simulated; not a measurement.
{"formula": "V3Ni", "space_group": "Pm-3n", "property": "a calculation that gave no result", "of": {"calculation": "the vibrations' shifts with pressure"}, "method": {"name": "the vibrations' shifts with pressure, for the crystal as relaxed in r²SCAN", "program": "dft"}, "caution": "The crystal's structure or ground state is in some doubt; see the notes after the results.", "structure": {"cell": {"a": 4.641}, "sites": [["V", "6c", 0.25, 0, 0.5], ["Ni", "2a", 0, 0, 0]], "relaxed_in": "r²SCAN", "starting_structure": "a calculated one from the Materials Project"}, "ground_state": {"method": "r²SCAN", "program": "dft", "energy_above_hull_meV_per_atom": 0, "magnetic_order": "antiferromagnetic"}, "notes_on_the_results": {"notes": ["The force constants of the relaxed, squeezed and stretched cells couldn't all be had. The electrons changed their state as the atoms were moved, so the forces give no frequencies.", "The remaining notes are on the crystal's structure and ground state.", "DFT often gives a metal weak moments that the real one lacks, so this one's may not be real."]}, "run_times": {"this_calculation": ["r²SCAN relaxation in a fixed cell, 6 runs (8 atoms, 864 k-points, spin-polarised): from 40 s (1 step) to 3.9 min (3 steps) on 16 vCPUs, summing to 15 min.", "r²SCAN finite-difference Γ-point phonons with their ground state, with its SCF unconverged (8 atoms, 864 k-points, spin-polarised): 13 min on 16 vCPUs (AMD EPYC).", "r²SCAN finite-difference Γ-point phonons with their ground state, stopped by an error (8 atoms, 864 k-points, spin-polarised): 6.5 min on 16 vCPUs (AMD EPYC).", "Together these used 9.2 vCPU-hours."]}}